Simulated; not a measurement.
{"formula": "Y5Pd2In4", "space_group": "Pbam", "property": "vacancy", "of": {"defect": "Pd vacancy", "charge": 0}, "method": {"name": "r²SCAN supercell, relaxed in a fixed cell", "program": "dft", "known_error": "In 25 pure metals the vacancy's energy was 0.3 eV from the measured one on average and up to 1.1 eV off; no alloy or metallic compound was checked, and of magnetic compounds only two oxides, whose O vacancies were 0.3 and 0.9 eV too high."}, "notes": ["It is in a supercell of 88 atoms that repeats every 10.9 Å.", "In the compound the chemical potential of Pd is at most its element's, and wherever it is lower, the vacancy costs less by as much."], "structure": {"cell": {"a": 8.063, "b": 18.204, "c": 3.655}, "sites": [["Y", "2a", 0, 0, 0], ["Y", "4g", 0.117, 0.4171, 0], ["Y", "4g", 0.241, 0.2193, 0], ["Pd", "4h", 0.0248, 0.3044, 0.5], ["In", "4h", 0.0786, 0.8497, 0.5], ["In", "4h", 0.2096, 0.5688, 0.5]], "relaxed_in": "r²SCAN", "starting_structure": "a calculated one from the Materials Project"}, "values": {"formation_energy_with_its_atom_put_in_its_element_eV": 2.13, "the_same_with_no_atom_moved_eV": 2.18, "element_as": "fcc Pd (space group Fm-3m, ferromagnetic in r²SCAN, unlike the real metal; the moments lower that metal by about 10 meV per Pd atom)", "change_of_net_moment_muB": 0.0}, "ground_state": {"method": "r²SCAN", "program": "dft", "energy_above_hull_meV_per_atom": 0, "magnetic_order": "none"}, "notes_on_the_results": {"notes": ["Relaxing moves the nearest atoms: 6 Y by 0.03 Å inwards on average; 3 In by 0.02 Å outwards on average.", "A learned potential (PET-OMat) gave DFT its first guess, and found no other low minimum by pushing the atoms around this vacancy."]}, "run_times": {"this_property": ["The learned potential PET-OMat, relaxations of a supercell with a vacancy (87 atoms, 1 defect position): 41 s on 16 vCPUs (AMD EPYC).", "r²SCAN relaxation in a fixed cell, 2 runs (8 k-points): 68 s (88 atoms, 4 steps) and 95 s (87 atoms, 5 steps) on 16 vCPUs (AMD EPYC).", "r²SCAN single point, 5 runs: from 30 s (22 atoms, 288 k-points) to 13 min (87 atoms, 8 k-points, spin-polarised) on 16 vCPUs (AMD EPYC), summing to 30 min.", "r²SCAN single point (22 atoms, 32 k-points): 28 s on 4 vCPUs (AMD EPYC).", "Together these used 8.8 vCPU-hours.", "Its runs, timed or not, include those on the perfect crystal, but not any shared ones behind its element's energy."]}}